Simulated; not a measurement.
{"series": "Knocking atoms off bare Al(110), then modified (added Cl: 8 in the cell, or 8.9 per nm²), along the normal", "what_changes": "the kicked atoms", "about": "These values are gathered from the members' own records, and the series may have further members that aren't given here. A pair of members is compared in the methods that have both. The methods disagree on it if two put it in opposite orders, each by more than any stated margin, and it's otherwise too close to tell if one is within that margin. Signs are counted likewise. A percentage is null where the mean size is within the margin. Agreement between methods doesn't show that they're right.", "quantities": [{"quantity": "the least kick that takes it off, in eV", "methods_and_checks": ["Molecular dynamics in r²SCAN in VASP, on few k-points, with each threshold found to within 3%. Where surfaces are compared, each has one site, chosen for its few bonds to the host, and beside a foreign atom if any is. It needn't be the easiest site. A group's atoms all get the same velocity, and the threshold for a recoil of just one of them could be quite different. A sample was searched again in other functionals. Three thresholds in r²SCAN were checked against electron-beam damage. A threshold's largest part is the energy to free an atom, which was checked by 24 elements' cohesive energies, without zero-point or spin–orbit terms. In r²SCAN those are a mean of 0.36 eV (6%) off, and the differences between elements 0.51 eV (25%), of which 94% have the right sign. The three thresholds meet the marks that were set beforehand, but those differences miss theirs, of 20%, so a comparison between elemental solids is rough."], "members": [{"member": "AlCl₂ from atom 57, with 2 bonds to Cl", "note": "AlCl₃ leaves. Its own record lists doubts.", "r²SCAN": 3.06}, {"member": "Cl from atom 71, with 1 bond to Al", "note": "Cl₃Al leaves.", "r²SCAN": 4.68}]}, {"quantity": "the frozen removal energy, in eV", "methods_and_checks": ["In VASP, on few k-points. The energy to take the kicked atoms far away with every atom frozen, theirs and the slab's, as single points on the r²SCAN structure. The slab and the free atoms are each neutral, and each the lowest that a few starting spins led to. The other methods start from r²SCAN's electronic states, and only rVV10 has long-range dispersion. Nothing relaxes, so it's more than a desorption energy. It can't be measured."], "members": [{"member": "AlCl₂ from atom 57, with 2 bonds to Cl", "note": "Its own record lists doubts.", "r²SCAN": 3.8, "r²SCAN+rVV10": 4.17, "PBEsol": 3.79, "RPBE": 2.75}, {"member": "Cl from atom 71, with 1 bond to Al", "r²SCAN": 4.99, "r²SCAN+rVV10": 5.07, "PBEsol": 5.12, "RPBE": 4.66}], "agreement": {"margin": 0.1, "all methods": {"on_each_member's_sign": {"agree": 2, "disagree": 0}, "on_each_pair's_order": {"agree": 1, "disagree": 0}}, "r²SCAN+rVV10 against r²SCAN": {"on_each_member's_sign": {"agree": 2, "disagree": 0}, "on_each_pair's_order": {"agree": 1, "disagree": 0}, "mean_difference": 0.225, "mean_absolute_difference_as_percent_of_the_mean_size": 5.1, "mean_absolute_difference_in_changes_between_members_as_percent_of_their_mean_size": 24.4}, "PBEsol against r²SCAN": {"on_each_member's_sign": {"agree": 2, "disagree": 0}, "on_each_pair's_order": {"agree": 1, "disagree": 0}, "mean_difference": 0.06, "mean_absolute_difference_as_percent_of_the_mean_size": 1.6, "mean_absolute_difference_in_changes_between_members_as_percent_of_their_mean_size": 11.8}, "RPBE against r²SCAN": {"on_each_member's_sign": {"agree": 2, "disagree": 0}, "on_each_pair's_order": {"agree": 1, "disagree": 0}, "mean_difference": -0.69, "mean_absolute_difference_as_percent_of_the_mean_size": 15.7, "mean_absolute_difference_in_changes_between_members_as_percent_of_their_mean_size": 60.5}}}]}